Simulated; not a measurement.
{"formula": "Ag2S2O7", "space_group": "P-1", "property": "effective masses", "method": {"name": "r²SCAN without spin–orbit coupling or phonons, as the bare bands' conductivity masses, averaged over each edge's carriers at 300 K", "program": "The DFT code and BoltzTraP2 26.3.1"}, "notes": ["A carrier's mass is the harmonic mean over directions.", "The distance to the next band is the least at one k-point, among the states within 0.1 eV of the edge.", "Coordinates of k are in the reciprocal axes of the conventional cell.", "The remaining notes are on the crystal's structure and ground state.", "r²SCAN puts Cu's and Ag's filled d levels too high, so such a compound's gap is typically 0.8 to 1.5 eV too narrow, and can close."], "caution": "Some of these results are doubtful; see the notes after them.", "structure": {"cell": {"a": 6.781, "b": 6.818, "c": 6.925, "alpha": 87.11, "beta": 63.39, "gamma": 85.09}, "sites": [["Ag", "2i", 0.2022, 0.3804, 0.2889], ["Ag", "2i", 0.2048, 0.8698, 0.9329], ["S", "2i", 0.2895, 0.376, 0.777], ["S", "2i", 0.3012, 0.8765, 0.3793], ["O", "2i", 0.1432, 0.9024, 0.603], ["O", "2i", 0.1611, 0.4406, 0.6631], ["O", "2i", 0.1806, 0.2392, 0.9577], ["O", "2i", 0.2372, 0.7498, 0.2574], ["O", "2i", 0.3835, 0.5314, 0.8378], ["O", "2i", 0.3942, 0.0555, 0.2632], ["O", "2i", 0.4932, 0.2485, 0.5908]], "relaxed_in": "r²SCAN", "starting_structure": "a calculated one from the Materials Project"}, "values": {"electron_mass_mₑ": 0.51, "electron_masses_by_direction_mₑ": {"at 27° from b": 0.5, "at 23° from a": 0.51, "at 22° from the normal to the ab plane": 0.53}, "electron_density_of_states_mass_mₑ": 0.51, "effective_density_of_conduction_states_at_300_K_per_cm3": 9e+18, "conduction_bottom_at": "Γ", "distance_to_the_next_conduction_band_eV": 1.9, "hole_mass_mₑ": 6.2, "hole_masses_by_direction_mₑ": {"at 4° from c": 2.5, "at 36° from b": 21, "at 36° from the normal to the bc plane": 32}, "hole_density_of_states_mass_mₑ": 8.4, "effective_density_of_valence_states_at_300_K_per_cm3": 6.1e+20, "valence_top_at": "zone-boundary point k = (0.5, 0, 0.5)", "distance_to_the_next_valence_band_eV": 0.01}, "ground_state": {"method": "r²SCAN", "program": "dft", "energy_above_hull_meV_per_atom": 0, "magnetic_order": "none"}, "notes_on_the_results": {"on_the_method": {"known_error": "We have no test on bands as narrow as its holes', whose masses depend strongly on the functional, and whose real carriers often hop as small polarons, while in our tests the electrons' masses of 12 semiconductors were 8% off HSE06's."}}, "run_times": {"this_property": ["r²SCAN single point with band energies, 5 runs (22 atoms, 36 k-points): from 8 s (bands at 92 k-points) to 58 s (bands at 262 k-points) on 16 vCPUs, summing to 2.6 min.", "BoltzTraP2, band interpolation and Boltzmann transport (22 atoms, 7 bands, 616 irreducible k-points): 8 s on 4 vCPUs (AMD EPYC).", "Together these used 42 vCPU-minutes."]}}